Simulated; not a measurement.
{"formula": "C18H14O3", "space_group": "P-1", "property": "orbital make-up of the electronic states", "method": {"name": "r²SCAN+rVV10, with Löwdin's projections of the states", "program": "our DFT code", "known_error": "In our tests on 61 crystals, our DFT code and VASP agreed within 0.05 eV on a centre and 1 point on a share nine times in ten, but another choice of orbitals often changes a share by 10 to 60% of itself, and typically moves a centre by 0.1 eV, or by 0.3 for an early metal's d and 0.7 for a metal's p."}, "notes": ["Our DFT code projects the states on free atoms' orbitals, made orthogonal by Löwdin's method, and our own script averages over energy, so counts and shares are approximate.", "A shell's centre is the mean energy of the middle 80% of its filled states, over all its element's atoms, and its marks are the means around their 10% and 90% points. Its count includes its share of the bonds, so a formally empty shell has one too.", "What a shell has below the lowest energy that is counted, as in the 2s bands of N, O and F, is left out, so its count can be short.", "Energies are from the valence-band top, and states are counted down to −12 eV. A shell may have gaps between its marks, so its centre is a mean and needn't be a level. Weight in a distant band can pull a mark far out, and the centre too.", "The shares of the highest filled and the lowest empty state are means over any states that are degenerate with them. Those within 0.3 eV can differ, since a flatter band nearby can outweigh that state.", "The rest of the states lies in shells that aren't named, such as most elements' outer s, or in no orbital, as between the atoms."], "caution": "The crystal's structure or ground state is in some doubt; see the notes after the results.", "structure": {"cell": {"a": 7.534, "b": 7.777, "c": 11.498, "alpha": 85.59, "beta": 87.09, "gamma": 66.87}, "sites": [["C", "2i", 0.0275, 0.2362, 0.4313], ["C", "2i", 0.0368, 0.7454, 0.3589], ["C", "2i", 0.0296, 0.6621, 0.8747], ["C", "2i", 0.0344, 0.691, 0.6842], ["C", "2i", 0.0799, 0.0741, 0.8674], ["C", "2i", 0.0909, 0.6722, 0.4736], ["C", "2i", 0.1283, 0.808, 0.1509], ["C", "2i", 0.1411, 0.099, 0.6588], ["C", "2i", 0.1571, 0.6635, 0.2531], ["C", "2i", 0.1973, 0.0804, 0.4502], ["C", "2i", 0.1984, 0.5248, 0.8424], ["C", "2i", 0.2014, 0.5428, 0.7169], ["C", "2i", 0.2071, 0.0282, 0.7775], ["C", "2i", 0.2551, 0.0151, 0.563], ["C", "2i", 0.2664, 0.5012, 0.4991], ["C", "2i", 0.328, 0.4342, 0.6287], ["C", "2i", 0.3482, 0.3887, 0.9199], ["C", "2i", 0.4146, 0.9026, 0.7959], ["H", "2i", 0.0383, 0.2949, 0.0418], ["H", "2i", 0.1177, 0.5503, 0.2271], ["H", "2i", 0.1293, 0.0171, 0.9546], ["H", "2i", 0.1956, 0.737, 0.0719], ["H", "2i", 0.2057, 0.8976, 0.1675], ["H", "2i", 0.2853, 0.0094, 0.3776], ["H", "2i", 0.3085, 0.5984, 0.2749], ["H", "2i", 0.3053, 0.409, 1.0115], ["H", "2i", 0.3895, 0.8944, 0.5752], ["H", "2i", 0.3745, 0.2447, 0.9016], ["H", "2i", 0.441, 0.8687, 0.889], ["H", "2i", 0.456, 0.7715, 0.7527], ["H", "2i", 0.4852, 0.4051, 0.9053], ["H", "2i", 0.5101, 0.97, 0.7601], ["O", "2i", 0.0726, 0.2359, 0.2208], ["O", "2i", 0.367, 0.4014, 0.4248], ["O", "2i", 0.4727, 0.2925, 0.6466]], "relaxed_in": "r²SCAN+rVV10", "starting_structure": "a measured one from the Crystallography Open Database"}, "values": {"filled_shells": {"C 2p": {"electrons_per_atom": 2.7, "centre_eV": -5.21, "lower_mark_eV": -9.5, "upper_mark_eV": -1.5}, "H 1s": {"electrons_per_atom": 0.7, "centre_eV": -5.5, "lower_mark_eV": -9.4, "upper_mark_eV": -2.8}, "O 2p": {"electrons_per_atom": 4.4, "centre_eV": -4.59, "lower_mark_eV": -8.1, "upper_mark_eV": -1.1}}, "shares_within_0.3_eV_of_the_valence_band_top_percent": {"C 2p": 89, "H 1s": 5, "O 2p": 5, "the rest": 1}, "shares_within_0.3_eV_of_the_conduction_band_bottom_percent": {"C 2p": 62, "O 2p": 35, "H 1s": 1, "the rest": 2}, "shares_of_the_highest_filled_state_percent": {"C 2p": 92, "H 1s": 4, "O 2p": 3, "the rest": 1}, "shares_of_the_lowest_empty_state_percent": {"C 2p": 62, "O 2p": 35, "H 1s": 1, "the rest": 3}}, "ground_state": {"method": "r²SCAN+rVV10", "program": "our DFT code", "energy_above_hull_meV_per_atom": 215, "magnetic_order": "none"}, "notes_on_the_results": {"notes": ["The remaining notes are on the crystal's structure and ground state.", "Its volume ends 8% smaller than in the measured structure from which it began. The calculation leaves out thermal and zero-point expansion.", "In our tests on crystals of molecules, so narrow a gap in r²SCAN+rVV10 was typically 25 to 40% narrower than HSE06's, which may itself be too narrow."]}, "run_times": {"this_property": ["Our DFT code, r²SCAN+rVV10 single point with density of states (70 atoms, 48 k-points, 320-point k-mesh for the density of states): 1.8 min on 16 vCPUs (AMD EPYC)."]}}